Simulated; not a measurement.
{"formula": "Rb4Ce3PaS8", "space_group": "R-3m", "property": "electric field gradients and quadrupole couplings", "method": {"name": "r²SCAN+rVV10", "program": "dft", "known_error": "In our tests on 74 crystals, none a known magnet or with a U, 83 quadrupole couplings lay typically 10% from the measured ones, but small ones can be far off, and in four salts with nearly degenerate d orbitals Fe's Mössbauer splittings were mostly 1.6 to 3 times too large."}, "notes": ["The gradients are for atoms at rest. Vzz is the tensor's principal value of largest size. A coupling is the size of eQVzz/h, for the isotope's tabulated quadrupole moment Q (Stone, IAEA, INDC(NDS)-0833, 2021). A site's number counts its element's sites in the structure's order.", "Spin–orbit coupling is left out, which can move the gradients at and beside Ce and Pa. In our tests it moved some heavy elements' by next to nothing, and Bi's in Bi₂Se₃ by over half.", "The remaining notes are on the crystal's structure and ground state.", "Few compounds of Pa have been made, so a missing competing phase is likelier than usual.", "r²SCAN leaves the 4f electron of trivalent Ce at the Fermi level, which can make an insulator a metal. A partly filled 4f shell has several states in r²SCAN, and a calculation can end in one that is up to 0.1 eV per atom above the lowest.", "A partly filled 5f shell has several states in r²SCAN, and a calculation can end in one that is up to 0.1 eV per atom above the lowest, with another gap and another ranking of the magnetic orders.", "r²SCAN puts the filled 5f levels of protactinium too high and the empty ones too low, which can close a gap, and then makes its magnetic order unreliable.", "r²SCAN+rVV10 can give a metal moments that are too large, or that the real one lacks, and can choose the wrong order."], "caution": "Some of these results are doubtful; see the notes after them.", "structure": {"cell": {"a": 8.416, "c": 22.834}, "sites": [["Rb", "3a", 0, 0, 0], ["Rb", "9e", 0.5, 0, 0], ["Ce", "9d", 0.5, 0, 0.5], ["Pa", "3b", 0, 0, 0.5], ["S", "6c", 0, 0, 0.2339], ["S", "18h", 0.1617, 0.8383, 0.5663]], "relaxed_in": "r²SCAN+rVV10", "starting_structure": "a calculated one from the Alexandria database"}, "values": {"sites": {"Rb1": {"Vzz_1e21_V_per_m2": -4.71, "asymmetry": 0.01, "Vzz_axis": "along c", "isotope": "87Rb", "quadrupole_coupling_size_MHz": 15.2, "highest_NQR_line_MHz": 7.6}, "Rb2": {"Vzz_1e21_V_per_m2": -5.45, "asymmetry": 0.25, "Vzz_axis": "along c", "isotope": "87Rb", "quadrupole_coupling_size_MHz": 17.6, "highest_NQR_line_MHz": 8.89}, "Ce": {"Vzz_1e21_V_per_m2": null}, "Pa": {"Vzz_1e21_V_per_m2": null}, "S1": {"Vzz_1e21_V_per_m2": 0.42, "asymmetry": 0.05, "isotope": "33S", "quadrupole_coupling_size_MHz": 0.706, "highest_NQR_line_MHz": 0.353}, "S2": {"Vzz_1e21_V_per_m2": 0.36, "asymmetry": 0.99, "isotope": "33S", "quadrupole_coupling_size_MHz": 0.607, "highest_NQR_line_MHz": 0.349}}}, "ground_state": {"method": "r²SCAN+rVV10", "program": "dft", "energy_above_hull_meV_per_atom": 23, "magnetic_order": "ferromagnetic"}, "notes_on_the_results": {"notes": ["In 10²¹ V/m², Vzz comes out as +5.46 (asymmetry 0.11) at Ce and +10.5 (asymmetry 0.05) at Pa. That isn't given as a value, since the f shell may be partly filled, and this calculation can't be relied on for which of its orbitals are filled.", "At S1 and S2, a coarser mesh of k-points may change the gradient by up to a quarter, or by 0.04 × 10²¹ V/m² where it is small.", "The gradients are those of the magnetic state, whose order, uneven filling of the orbitals or slight distortion can give a site a gradient or an asymmetry that the structure's symmetry forbids. Where it makes a site's atoms differ, the largest is given. Vzz runs from −0.29 to +0.36 at S2. An NQR line leaves out the hyperfine field of that order, which would split it.", "Where the asymmetry is near 1, Vzz's sign and axis say little.", "The remaining notes are on the crystal's structure and ground state.", "The ground state's moments on protactinium are the spins alone, without the orbital moments that spin–orbit coupling brings. The real moments on protactinium, and their order, may be quite different, or they may vanish."]}, "run_times": {"this_property": ["r²SCAN+rVV10 single point with electric field gradients, 2 runs (16 atoms, spin-polarised): 12 min (192 k-points) and 17 min (432 k-points) on 16 vCPUs (Intel Xeon)."]}}